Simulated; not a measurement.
{"formula": "C10H12CdCl2CuN4O7", "space_group": "P-1", "property": "Bader charges", "method": {"name": "r²SCAN+rVV10, with Bader's analysis of the density", "program": "our DFT code", "known_error": "In our tests on over 100 crystals, our DFT code's and VASP's mean charges of an element differed by 0.01 e in the median, and by about 0.3 e at most, in perchlorates, where our DFT code's match a calculation with all the electrons."}, "notes": ["Sites are numbered by element in the order of the structure's list, and are given only where an element's atoms differ by 0.05 e or more.", "A Bader charge is not an oxidation state: in a salt it's usually smaller, and in an alloy it also counts how the atoms share the space.", "Our own script averages the atoms' charges, and gives any maximum of the density on a bond between two like atoms of a non-metal or metalloid to those atoms.", "The remaining notes are on the crystal's structure and ground state.", "r²SCAN binds monovalent Cu in oxides too weakly against divalent Cu and the metal, by about 0.1 eV for each Cu atom in our test against measurement. So it makes Cu₂O unstable against CuO and Cu, though the real one is stable.", "Without a U, the gap in r²SCAN+rVV10 of a compound with moments on an open d shell can be several times too narrow.", "r²SCAN+rVV10 can choose the wrong magnetic order, or give one to a crystal that really has none."], "caution": "The crystal's structure or ground state is in some doubt; see the notes after the results.", "values": {"mean_charges_e": {"Cu": 1.2, "Cd": 1.28, "C": 0.81, "O": -1.24, "N": -1.3, "H": 0.39, "Cl": -0.69}, "charges_of_unlike_sites_e": {"C1": 0.58, "C2": 0.6, "C3": 0.51, "C4": 1.76, "C5": 0.59, "C6": 0.57, "C7": 0.61, "C8": 1.76, "C9": 0.52, "C10": 0.58, "O1": -1.19, "O2": -1.21, "O3": -1.25, "O4": -1.25, "O5": -1.27, "O6": -1.25, "O7": -1.28, "H1": 0.16, "H2": 0.14, "H3": 0.16, "H4": 0.14, "H5": 0.6, "H6": 0.17, "H7": 0.64, "H8": 0.63, "H9": 0.63, "H10": 0.66, "H11": 0.63, "H12": 0.14}, "mean_basin_volumes_Å3": {"Cu": 10.4, "Cd": 15.6, "C": 8.2, "O": 17.4, "N": 13.3, "H": 3.8, "Cl": 32.8}}, "structure": {"cell": {"a": 7.021, "b": 10.935, "c": 11.217, "alpha": 68.97, "beta": 89.21, "gamma": 86.3}, "sites": [["Cu", "2i", 0.0997, 0.1855, 0.0438], ["Cd", "2i", 0.4258, 0.343, 0.4675], ["C", "2i", 0.0089, 0.6812, 0.2276], ["C", "2i", 0.1107, 0.5819, 0.3243], ["C", "2i", 0.143, 0.5985, 0.0811], ["C", "2i", 0.1546, 0.6201, 0.9411], ["C", "2i", 0.1787, 0.0252, 0.3176], ["C", "2i", 0.2409, 0.4991, 0.178], ["C", "2i", 0.2677, 0.9152, 0.4109], ["C", "2i", 0.2774, 0.9624, 0.0258], ["C", "2i", 0.2809, 0.942, 0.165], ["C", "2i", 0.3733, 0.8356, 0.2576], ["O", "2i", 0.0493, 0.7167, 0.8685], ["O", "2i", 0.1984, 0.0713, 0.9532], ["O", "2i", 0.2618, 0.5474, 0.9027], ["O", "2i", 0.3591, 0.2907, 0.0299], ["O", "2i", 0.3468, 0.875, 0.9886], ["O", "2i", 0.3801, 0.9381, 0.7294], ["O", "2i", 0.4271, 0.7184, 0.6845], ["N", "2i", 0.0281, 0.6883, 0.1078], ["N", "2i", 0.1856, 0.0366, 0.1961], ["N", "2i", 0.2249, 0.4926, 0.2994], ["N", "2i", 0.3651, 0.822, 0.3809], ["H", "2i", 0.0842, 0.2457, 0.7526], ["H", "2i", 0.1016, 0.5771, 0.4224], ["H", "2i", 0.1039, 0.103, 0.3416], ["H", "2i", 0.26, 0.9031, 0.5109], ["H", "2i", 0.2985, 1.0134, 0.6771], ["H", "2i", 0.3336, 0.4247, 0.1597], ["H", "2i", 0.3438, 0.3835, 0.9753], ["H", "2i", 0.3475, 0.9217, 0.8186], ["H", "2i", 0.3488, 0.6552, 0.7459], ["H", "2i", 0.4117, 0.8012, 0.7021], ["H", "2i", 0.4677, 0.2495, 0.001], ["H", "2i", 0.4557, 0.7605, 0.2334], ["Cl", "2i", 0.157, 0.1865, 0.5376], ["Cl", "2i", 0.3405, 0.4606, 0.627]], "relaxed_in": "r²SCAN+rVV10", "starting_structure": "a measured one from the Crystallography Open Database"}, "ground_state": {"method": "r²SCAN+rVV10", "program": "our DFT code", "energy_above_hull_meV_per_atom": 187, "magnetic_order": "ferromagnetic", "kind_of_order_is_decided_in_this_method": false}, "notes_on_the_results": {"notes": ["The remaining notes are on the crystal's structure and ground state.", "The magnetic order is undecided, since the lowest states are too close to rank with confidence."]}, "run_times": {"this_property": ["Our DFT code, r²SCAN+rVV10 single point with Bader charges (74 atoms, 54 k-points, spin-polarised): 2.5 min on 16 vCPUs (AMD EPYC)."]}}